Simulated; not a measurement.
{"formula": "BeSiAsP", "space_group": "Cc", "property": "pair of antisites", "of": {"defect": "Be and Si on each other's sites", "charge": 0}, "method": {"name": "r²SCAN supercell, relaxed in a fixed cell", "program": "dft", "known_error": "It wasn't checked against measurement; in our tests larger cells changed it by up to 0.52 eV, and may change it by more where the two atoms aren't neighbours or leave their sites."}, "notes": ["Two nearby atoms of unlike elements, from among As, Be and Si, were exchanged in a supercell of 64 atoms that repeats every 10.5 Å, and all atoms were relaxed in the fixed cell.", "Only the neutral defect was calculated, though in a crystal with a gap a charged one may cost less.", "The remaining notes are on the crystal's structure and ground state.", "The gap in r²SCAN is typically 20 to 30% too narrow, by our tests."], "values": {"energy_to_exchange_two_nearby_atoms_eV": 1.03}, "structure": {"cell": {"a": 7.39, "b": 7.39, "c": 6.372, "beta": 125.22}, "sites": [["Be", "4a", 0, 0.133, 0], ["Si", "4a", 0.0134, 0.3807, 0.4999], ["As", "4a", 0.1241, 0.1164, 0.7501], ["P", "4a", 0.1392, 0.3685, 0.2499]], "relaxed_in": "r²SCAN", "starting_structure": "a calculated one from the Open Quantum Materials Database"}, "ground_state": {"method": "r²SCAN", "program": "dft", "energy_above_hull_meV_per_atom": 4, "magnetic_order": "none"}, "notes_on_the_results": {"notes": ["The cheapest pair is Be–Si (3.80 Å), whose exchange takes 1.03 eV.", "The mean distance to the atoms that were nearest to each site goes from 2.22 to 2.32 Å with Si on Be's site (2 As and 2 P) and from 2.31 to 2.21 Å with Be on Si's site (2 As and 2 P).", "The crystal's gap in r²SCAN is 1.35 eV, and the swap leaves no level deep in it, and no free electrons or holes.", "A learned potential (PET-OMat) gave DFT its first guesses, and found no other low minimum by pushing the atoms around this pair, leaving aside any in which it goes back. Also relaxed: Be–Si (3.60 Å), 0.01 eV higher; Be–Si (3.73 Å), 0.01 eV higher; Be–Si (3.75 Å), 0.02 eV higher; Be–Si (3.63 Å), 0.02 eV higher; Be–Si (3.65 Å), 0.03 eV higher. Further pairs were relaxed only with that potential, which puts As–Si (2.35 Å) and As–Be (2.25 Å) higher, though it can misrank them."]}, "run_times": {"this_property": ["The learned potential PET-OMat, relaxations of a supercell with an antisite pair (64 atoms, 8 defect positions): 24 s on 16 vCPUs (Intel Xeon).", "r²SCAN relaxation in a fixed cell, 7 runs (64 atoms, 9 k-points, 4 steps): 22 to 30 s each on 16 vCPUs (AMD EPYC), summing to 2.9 min.", "r²SCAN single point, 18 runs (64 atoms): from 26 s (16 k-points) to 43 s (9 k-points, spin-polarised) on 16 vCPUs (AMD EPYC), summing to 10 min.", "r²SCAN single point, 2 runs (8 atoms): 8 s (72 k-points) and 11 s (128 k-points) on 4 vCPUs (AMD EPYC).", "Together these used 3.6 vCPU-hours.", "Its runs, timed or not, include those on the perfect crystal."]}}